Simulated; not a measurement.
{"subject": "Diffusion of one Rh adatom on Rh(111) under 3% of biaxial compression", "series": ["Adatoms on Rh(111) under 3% of biaxial compression, in which the adatom changes", "Rh adatoms on Rh(111), under strain, in which the biaxial strain changes"], "substrate": "The cell has Rh₆₄ and one adatom, in 10.37 × 10.37 Å at 60°, and is 22.1 Å high. It was cut from the fcc crystal (a = 3.780 Å in PBEsol), with close-packed rows along x, and its lowest 32 atoms are held. The clean slab was relaxed in each semilocal method, also from one random shake, which found nothing lower by over 0.02 eV. No other reconstruction was tried, whatever the real face does.", "method": {"PBEsol": "Plane-wave PAW in the DFT code, with a cutoff of 420 eV (the middle of a smooth one), 3 × 3 k-points centred on Γ, Gaussian smearing of 0.15 eV extrapolated to zero, and a dipole correction. Sites and saddles were run without spin, unless a test of each found a lower magnetic state. Each site and saddle is converged to 0.03 eV/Å on DFT's own forces, and each saddle's DFT curvature along its path is negative or nearly zero, unless a doubt says otherwise. Forces had an SCF tolerance of 1e-6 eV an atom, which is looser than the default. Each energy had the default, and the program's search for lower electronic states. In a magnetic slab that search keeps the order of the slab's moments.", "r²SCAN+rVV10": "Converged in the same way at its own lattice constant (+0.2%), with a cutoff of 450 eV. Its points began at PBEsol's, and it had no search of its own for other sites or paths.", "RPBE": "Converged in the same way at its own lattice constant (+1.9%), with a cutoff of 420 eV. Its points began at PBEsol's, and it had no search of its own for other sites or paths.", "search": "The learned potential PET-MAD-S v1.6.0, corrected to this case's 11 PBEsol points, proposed the structures. From 6 unlike places it found 2 sites and traced 2 paths between sites, and 4 exchanges with one surface atom, of which DFT followed the lowest if it came within about 0.6 eV of the hops. Every energy here is DFT's, but which sites a saddle joins, and the stability of each point in other directions, rest on that corrected potential.", "left_out": "The energies have no zero-point or thermal part, and no spin–orbit coupling. The cell is neutral, and the surface has no defects but those named."}, "known_errors": ["No measurement on a strained, capped, alloyed or partly covered metal was compared. Against 87 measured barriers on flat faces, mostly of metals, r²SCAN+rVV10's median error is 26% (0.08 eV), more often too high than too low, which misses our mark of 20%. Between cases that share an adatom or a substrate and differ by over 0.1 eV, it has the right order in 169 of 186 pairs, with a mean error of 47% of the mean difference. The measurements have errors too, and those of different laboratories sometimes differ severalfold. On the 67 that all three have, the median errors are 25% in r²SCAN+rVV10, 26% in PBEsol and 19% in RPBE.", "Against 26 measured adsorption energies of metal atoms, nearly all on metals, r²SCAN+rVV10's median error is 26% (0.53 eV; always guessing the measured median gives 15%), and it binds too strongly in 21. That misses our mark of 10%.", "A harder search from other starts, begun on another potential, was made for 24 random cases of this sort. It changed none of 31 barriers by over 0.03 eV, and 2 more had a value in only one of the searches. Rearranged structures are only met by chance, and it met one over 0.1 eV below the usual search's lowest in 1 of those cases. In one its lowest site was 1.6 eV (20%) higher.", "In 15 random cases on flat metals, two more layers with a finer k-mesh and more vacuum changed barriers by a mean of 0.01 eV (2% of their mean size) and at most 0.03 eV, and adsorption energies by a mean of 0.04 eV (1% or less of their mean size) and at most 0.14 eV. In 1 case the larger cell gave no barrier. In one more the two cells' lowest sites were unlike structures, 2.8 eV apart.", "In 11 random cases on flat metals, a wider cell changed barriers by a mean of 0.01 eV (3% of their mean size) and at most 0.07 eV, and adsorption energies by a mean of 0.04 eV (1% of their mean size) and at most 0.11 eV. In one more the two cells' lowest sites were unlike structures, 1.1 eV apart."], "meanings": "An adsorption energy is from the clean slab and the free atom, and is negative where the atom binds. A barrier for hopping is the highest saddle on the lowest route that was found from the adatom's lowest site to a copy of it, less that site's energy. A structure counts as rearranged, and not as a site, if an atom of the slab has left its place, or if the adatom lies over 2 Å below where it would touch the slab from above (by covalent radii).", "doubts": ["Some of these results are doubtful; see the notes after them."], "energies_eV": {"barrier for hopping, in the easiest direction": {"PBEsol": 0.16, "r²SCAN+rVV10": 0.131, "RPBE": 0.144}, "adsorption energy": {"PBEsol": -4.939, "r²SCAN+rVV10": -4.167, "RPBE": -3.666}}, "agreement_between_methods": ["The barrier for hopping spans 0.029 eV among these 3 methods, or 20% of their mean size.", "The adsorption energy spans 1.273 eV among these 3 methods, or 30% of their mean size.", "They agree on the sign of each energy that more than one of them gives."], "rates_per_second": {"about": "At 25, 100, 250 and 400 °C, for crossing one copy of that saddle from the site that its barrier counts from, by transition-state theory with no tunnelling or recrossing. Every method takes PBEsol's prefactors, which treat the adatom alone, on a held slab, as a quantum harmonic oscillator. The prefactors haven't been checked against measurements, and an error of 0.1 eV in a barrier changes a rate 49-fold at 25 °C and 5.6-fold at 400 °C.", "hopping, in the easiest direction": {"prefactor": "2.0e12, 2.0e12, 2.0e12, 2.0e12 (from vibrations of 2.5, 2.5 and 6.1 THz at the site, and 3.2 and 6.1 THz across the saddle)", "note": "The barrier is under 3 kT from 250 °C in r²SCAN+rVV10, and from 400 °C in PBEsol and RPBE. The motion is then no longer by separate hops, and the rate is only a scale.", "PBEsol": "3.9e9, 1.4e10, 5.7e10, 1.3e11", "r²SCAN+rVV10": "1.2e10, 3.4e10, 1.1e11, 2.1e11", "RPBE": "7.3e9, 2.3e10, 8.2e10, 1.7e11", "fastest_over_slowest": "3.1, 2.5, 1.9, 1.6"}}, "routes_in_PBEsol": {"barrier for hopping, in the easiest direction": "Routes of this height span the whole plane. On the corrected potential one of them has 2 moves, of 1.5 and 1.5 Å, and advances by (-2.6, 0.0) Å."}, "sites_and_saddles_in_PBEsol": {"lowest site": {"place": "an fcc hollow (above no atom of the second layer)", "nearest_neighbours_A": "3 Rh at 2.46", "height_over_the_clean_slab's_outermost_atom_A": 1.97, "most_displaced_atom_of_the_slab": "Rh, by 0.04 Å", "adatom's_Bader_charge_e": 0.04, "adatom's_Hirshfeld_moment_muB": 0.0, "change_in_the_work_function_eV": -0.54, "atoms_around_the_adatom_A": "Rh 0.00 0.00 0.00; Rh -1.32 -0.76 -1.94; Rh 1.32 -0.76 -1.94; Rh 0.00 1.52 -1.94; Rh 0.00 -3.00 -1.96; Rh -2.60 1.50 -1.96; Rh 2.60 1.50 -1.96"}, "saddle of the hop": {"energy_over_the_lowest_site_eV": 0.16, "place": "a bridge", "nearest_neighbours_A": "2 Rh at 2.40, 1 Rh at 2.86", "height_over_the_clean_slab's_outermost_atom_A": 1.96, "most_displaced_atom_of_the_slab": "Rh, by 0.10 Å", "adatom's_Bader_charge_e": 0.03, "adatom's_Hirshfeld_moment_muB": 0.0, "change_in_the_work_function_eV": -0.52, "adatom's_rough_share_of_the_motion_along_the_path": 0.96, "atoms_around_the_adatom_A": "Rh 0.00 0.00 0.00; Rh -1.35 0.06 -1.98; Rh 1.35 0.06 -1.98; Rh 0.00 -2.16 -1.87; Rh 0.00 2.27 -1.88; Rh -2.60 -2.20 -1.96; Rh 2.60 -2.20 -1.96; Rh -2.60 2.31 -1.95; Rh 2.60 2.31 -1.95"}, "other site 1": {"energy_over_the_lowest_site_eV": 0.059, "place": "an hcp hollow (above an atom of the second layer)", "nearest_neighbours_A": "3 Rh at 2.46", "height_over_the_clean_slab's_outermost_atom_A": 1.96, "most_displaced_atom_of_the_slab": "Rh, by 0.04 Å", "adatom's_Bader_charge_e": 0.04, "adatom's_Hirshfeld_moment_muB": 0.0, "change_in_the_work_function_eV": -0.54, "atoms_around_the_adatom_A": "Rh 0.00 0.00 0.00; Rh 0.00 -1.53 -1.92; Rh -1.32 0.76 -1.93; Rh 1.33 0.77 -1.93; Rh -2.60 -1.50 -1.94; Rh 0.00 3.00 -1.94; Rh 2.60 -1.50 -1.94; Rh 0.00 0.00 -4.16"}}, "clean_surface": {"work_function_eV": {"PBEsol": 5.37, "r²SCAN+rVV10": 5.32, "RPBE": 5.04}, "top_layer's_d_band_centre_from_the_Fermi_level_eV": {"PBEsol": {"Rh": -2.06}}, "largest_Hirshfeld_moment_of_an_atom_muB": {"PBEsol": 0.0, "r²SCAN+rVV10": 0.25, "RPBE": 0.0}}, "free_atom": {"moment_muB": {"PBEsol": 3.0, "r²SCAN+rVV10": 3.0, "RPBE": 3.0}}, "notes_on_the_results": {"doubts": ["For the lowest site, the program warned in r²SCAN+rVV10 that it couldn't confirm the electronic state as the lowest.", "The clean slab is magnetic in r²SCAN+rVV10 (up to 0.25 μB on an atom), but not in PBEsol and RPBE. That magnetism may be an error of the functional, which its values then carry."]}, "run_times": ["r²SCAN+rVV10 relaxation of a bulk metal in the DFT code (1 atoms): 9 s on 8 vCPUs (AMD EPYC).", "r²SCAN+rVV10 relaxation of a clean slab (64 atoms): 1,235 s on 16 vCPUs (AMD EPYC).", "PBEsol relaxation of a bulk metal in the DFT code (1 atoms): 8 s on 8 vCPUs (AMD EPYC).", "PBEsol relaxation of a clean slab, 2 runs (64 atoms): 168 to 600 s each on 16 vCPUs (Intel Xeon).", "search for sites and paths on the learned potential PET-MAD-S v1.6.0 (65 atoms): 224 s on 8 vCPUs (AMD EPYC).", "PBEsol single points that steer the search in the DFT code, 2 runs (65 atoms): 94 to 103 s each on 16 vCPUs (AMD EPYC).", "search for sites and paths on the learned potential PET-MAD-S v1.6.0, corrected to the DFT points so far, 3 runs (65 atoms): 109 to 299 s each on 8 vCPUs (AMD EPYC).", "PBEsol points that settle a minimum, and its search for lower states, in the DFT code, 2 runs (65 atoms): 406 to 438 s each on 16 vCPUs (AMD EPYC, Intel Xeon).", "PBEsol points that settle a saddle, and its search for lower states, in the DFT code (65 atoms): 234 s on 16 vCPUs (AMD EPYC).", "PBEsol single point of a clean slab, with the search for lower states, in the DFT code (64 atoms): 318 s on 16 vCPUs (AMD EPYC).", "PBEsol states of a free atom in the DFT code (1 atoms): 15 s on 8 vCPUs (AMD EPYC).", "PBEsol single points for the adatom's vibrations in the DFT code, 2 runs (65 atoms): 133 to 178 s each on 16 vCPUs (AMD EPYC, Intel Xeon).", "r²SCAN+rVV10 single point of a clean slab, with the search for lower states, in the DFT code (64 atoms): 575 s on 16 vCPUs (Intel Xeon).", "r²SCAN+rVV10 states of a free atom in the DFT code (1 atoms): 35 s on 8 vCPUs (AMD EPYC).", "r²SCAN+rVV10 points that settle a minimum, and its search for lower states, in the DFT code, 2 runs (65 atoms): 604 to 3,630 s each on 16 vCPUs (AMD EPYC, Intel Xeon).", "r²SCAN+rVV10 points that settle a saddle, and its search for lower states, in the DFT code (65 atoms): 734 s on 16 vCPUs (AMD EPYC).", "RPBE relaxation of a bulk metal in the DFT code (1 atoms): 8 s on 8 vCPUs (AMD EPYC).", "RPBE relaxation of a clean slab, 2 runs (64 atoms): 70 to 372 s each on 16 vCPUs (AMD EPYC, Intel Xeon).", "RPBE single point of a clean slab, with the search for lower states, in the DFT code (64 atoms): 419 s on 16 vCPUs (Intel Xeon).", "RPBE states of a free atom in the DFT code (1 atoms): 13 s on 8 vCPUs (AMD EPYC).", "RPBE points that settle a minimum, and its search for lower states, in the DFT code, 2 runs (65 atoms): 206 to 225 s each on 16 vCPUs (AMD EPYC).", "RPBE points that settle a saddle, and its search for lower states, in the DFT code (65 atoms): 451 s on 16 vCPUs (AMD EPYC)."]}